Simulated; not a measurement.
{"formula": "Sr5Nb4O15", "space_group": "P-3c1", "property": "core-level binding energy in X-ray photoemission", "of": {"line": "Sr 3d5/2"}, "method": {"name": "HSE06 without the valence electrons' spin–orbit coupling, with a core electron taken out of one atom in a supercell of 144 atoms, and the valence electrons relaxed (ΔSCF)", "program": "dft", "known_error": "In our tests without moments, this calculation in HSE06 put 15 measured lines of elements past Ti too low by 0.4 to 2.8 eV, so only differences between one element's crystals should be set against measurements."}, "notes": ["The hole leaves the supercell charged. The DFT code adds 0.20 eV for its periodic images, with the electrons' permittivity of 4.1 to 4.7 that it gives in r²SCAN.", "Counted from the valence band's top, an energy tells as much of that top as of the atom's charge, and a spectrum that is counted from the Fermi level would lie higher.", "The sites of Sr are numbered as the structure lists them, and a value without a site is the mean over its atoms.", "The energies are the calculation's own, with no measured line to set their scale. In the supercell, the DFT code's search for a lower state of the electrons was off. Satellites, vibrations and surfaces are left out.", "The remaining notes are on the crystal's structure and ground state.", "In a wide-gap oxide of Ti, V, Nb, Ta, Mo or W, the gap in r²SCAN is typically 0 to 15% below the measured edge of absorption, by our tests."], "structure": {"cell": {"a": 5.671, "c": 22.955}, "sites": [["Sr", "2a", 0, 0, 0.25], ["Sr", "4d", "1/3", "2/3", 0.0297], ["Sr", "4d", "1/3", "2/3", 0.3584], ["Nb", "4c", 0, 0, 0.0906], ["Nb", "4d", "1/3", "2/3", 0.1972], ["O", "6f", 0.4571, 0, 0.25], ["O", "12g", 0.1025, 0.3322, 0.4444], ["O", "12g", 0.12, 0.3321, 0.6539]], "relaxed_in": "r²SCAN", "starting_structure": "a measured one from the Crystallography Open Database"}, "values": {"binding_energy_from_the_valence_band_top_eV": 129.29, "binding_energy_from_the_valence_band_top_by_site_eV": {"Sr1": 129.44, "Sr2": 129.26, "Sr3": 129.25}, "counted_from": "the valence band's top"}, "ground_state": {"method": "r²SCAN", "program": "dft", "energy_above_hull_meV_per_atom": 0, "magnetic_order": "none"}, "notes_on_the_results": {"notes": ["The same calculation in plain r²SCAN gives a mean of 131.36 eV. Part of that difference is the core's own, and alike in all of the element's crystals."]}, "run_times": {"this_property": ["HSE06 single point (48 atoms, 12 k-points): 58 s on 16 vCPUs (AMD EPYC).", "r²SCAN DFPT permittivity and Born charges with their ground state (48 atoms, 16 k-points, further k-points of its own for the field's response): 2.1 min on 16 vCPUs (AMD EPYC).", "pydefect, image-charge correction: 1 s on 4 vCPUs (Intel Xeon).", "HSE06 ΔSCF core-level binding energy from a ground state and a spin-polarised core-hole run, 3 runs (144 atoms, 4 k-points): 23 to 34 min each on 32 vCPUs, summing to 88 min.", "r²SCAN single point (48 atoms, 12 k-points): 15 s on 4 vCPUs (AMD EPYC).", "r²SCAN ΔSCF core-level binding energy from a ground state and a spin-polarised core-hole run, 3 runs (144 atoms, 4 k-points): 2.1 to 2.5 min each on 16 vCPUs (AMD EPYC), summing to 7.0 min.", "Together these used 50 vCPU-hours."]}}